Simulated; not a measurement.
{"formula": "Tl2CaOsO6", "space_group": "C2/m", "property": "spin–orbit splittings at the band edges", "method": {"name": "r²SCAN with spin–orbit coupling", "program": "dft", "known_error": "In our tests on 11 semiconductors with no atom heavier than tellurium, r²SCAN's split-off energies were typically 5% under the measured ones (in Carrier and Wei, arXiv:cond-mat/0403409), while its gaps are usually too narrow, and its spin splittings have had only one test against measurement (Sakano et al., arXiv:1205.3005)."}, "notes": ["The bands, and so the gap, were made self-consistent with spin–orbit coupling, with no atom moved."], "caution": "The crystal's structure or ground state is in some doubt; see the notes after the results.", "structure": {"cell": {"a": 10.207, "b": 5.888, "c": 5.919, "beta": 125.35}, "sites": [["Tl", "4i", 0.25, 0, 0.7488], ["Ca", "2a", 0, 0, 0], ["Os", "2d", 0, 0.5, 0.5], ["O", "4i", 0.2784, 0, 0.2471], ["O", "8j", 0.0161, 0.2772, 0.2955]], "relaxed_in": "r²SCAN", "starting_structure": "a guess, made by putting other elements into another crystal's structure, and relaxing or resizing it with learned potentials"}, "values": {"r²SCAN_gap_without_the_coupling_eV": 0.06, "r²SCAN_gap_with_the_coupling_eV": 0.0}, "ground_state": {"method": "r²SCAN", "program": "dft", "energy_above_hull_meV_per_atom": 0, "magnetic_order": "none"}, "notes_on_the_results": {"notes": ["With the coupling any gap is under 0.05 eV in this functional, so there are no band edges to tell of.", "HSE06 with the coupling keeps a gap, of 0.26 eV.", "The remaining notes are on the crystal's structure and ground state.", "In r²SCAN, a gap as narrow as this crystal's is often half the real one, or less."]}, "run_times": {"this_property": ["r²SCAN+SOC single point with band energies (10 atoms, 192 k-points, with a search for the band edges over many further k-points): 19 s on 16 vCPUs (AMD EPYC)."]}}